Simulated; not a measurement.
{"formula": "ZrCo3B2", "space_group": "P6/mmm", "property": "surface energy and work function", "of": {"face": "(1 0 -1 1)", "termination": "half a plane of Co, with B at 0.41 Å beneath it as cut"}, "method": {"name": "r²SCAN on a slab", "program": "dft", "known_error": "In our r²SCAN tests, work functions were 0.2 eV too low on average and up to 0.7 (37 faces of 16 crystals), and five elements' mean surface energies within 21% of measurement; compounds' are untested."}, "notes": ["The slab has no spin, so any moment that Co would take up at the face is left out.", "The surface stress is rough: in our test on one face of a metal, it went from 0.8 to 1.9 N/m with the mesh and the thickness.", "The cut leaves half of one plane on each side, and a face that ends in a whole plane can have very different values.", "The slab is bare and stoichiometric. A learned potential (PET-OMat) chose its cut and starting positions, from which r²SCAN relaxed it. A reconstruction may have been missed, and no other thickness was tried.", "The remaining notes are on the crystal's structure and ground state.", "A real form can lie above another if it is made at high pressure or temperature. DFT can also misrank two forms, as r²SCAN puts rutile above anatase, and hcp Co above bcc.", "r²SCAN puts the magnetic metals Cr, Fe and Co too low in energy beside many of their compounds, so one that has been made can seem unstable, most of all where that element is among its competing phases."], "caution": "The crystal's structure or ground state is in some doubt; see the notes after the results.", "values": {"surface_energy_J_per_m2": 2.93, "work_function_eV": 4.6, "tensile_surface_stress_averaged_over_directions_N_per_m": 3.3, "outer_atoms_move_out_from_slab_middle_A": {"Co": -0.35}}, "structure": {"cell": {"a": 4.834, "c": 3.008}, "sites": [["Zr", "1a", 0, 0, 0], ["Co", "3g", 0.5, 0, 0.5], ["B", "2c", "1/3", "2/3", 0]], "relaxed_in": "r²SCAN", "starting_structure": "a calculated one from the Materials Project", "slab": {"atoms": 60, "thickness_A": 12.2, "surface_cell": {"a": 4.83, "b": 10.31, "gamma": 90.0}}}, "ground_state": {"method": "r²SCAN", "program": "dft", "energy_above_hull_meV_per_atom": 57, "magnetic_order": "none"}, "notes_on_the_results": {"notes": ["Relaxing forms new B–B bonds of 1.80 Å.", "The cut breaks 24.1 Co–B (2.05 Å), 24.1 Zr–Co (2.85 Å), 8.0 Co–Co (2.42 Å), 8.0 Zr–B (2.79 Å) and 4.0 Zr–Zr (3.01 Å) bonds per nm², for the two new faces together.", "Another cut of this face gives 2.98 J/m², as the mean of its two sides.", "The remaining notes are on the crystal's structure and ground state.", "Another structure of this formula, one from the Materials Project in space group R-3m, lies 10 meV per atom below the crystal."]}, "run_times": {"this_property": ["The learned potential PET-OMat, first guess at the structure, which DFT may not use (6 atoms): 10 s on 4 vCPUs (AMD EPYC).", "The learned potential PET-OMat, screening and relaxations of candidate slabs, 3 runs (at most 112 atoms): from 68 s (1 face) to 6.8 min (11 faces) on 16 vCPUs (AMD EPYC), summing to 9.2 min.", "r²SCAN relaxation in a fixed cell, 4 runs (cell with vacuum): from 33 s (30 atoms, 64 k-points, 5 steps) to 81 s (60 atoms, 32 k-points, 6 steps) on 16 vCPUs (AMD EPYC), summing to 3.6 min.", "r²SCAN single point, 5 runs: from 20 s (12 atoms, 1,944 k-points) to 96 s (60 atoms, 72 k-points, cell with vacuum) on 16 vCPUs (AMD EPYC), summing to 4.7 min.", "r²SCAN single point, 3 runs: from 13 s (6 atoms, 3,168 k-points) to 75 s (12 atoms, 1,728 k-points) on 4 vCPUs (AMD EPYC), summing to 2.3 min.", "Together these used 4.8 vCPU-hours.", "These runs were for 4 cuts of its faces together."]}}